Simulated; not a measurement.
{"formula": "Fe14O15", "space_group": "P-1", "property": "effective masses", "method": {"name": "r²SCAN+U without spin–orbit coupling or phonons, as the bare bands' conductivity masses, averaged over each edge's carriers at 300 K", "program": "The DFT code and BoltzTraP2 26.3.1"}, "notes": ["A carrier's mass is the harmonic mean over directions.", "The distance to the next band is the least at one k-point, among the states within 0.1 eV of the edge.", "The moments are held in their order, which a real crystal may have lost at 300 K. Another order, even of nearly the same energy, can halve or double a heavy mass.", "Values are capped at 50 mₑ. A heavier mass is only rough, and the interpolation's noise can make it far too light.", "The calculated cell is nearly 30 copies of a smaller one. That folds the bands, so the next band can be the same one, brought from another wavevector.", "These masses can depend strongly on the U, and with the same U two codes differed by a quarter in one of our tests. Real carriers in such a crystal may hop as small polarons, which are left out.", "The remaining notes are on the crystal's structure and ground state.", "In our tests on oxides, the gap in r²SCAN with a U missed measured ones by 0.5 eV on average, and was about as often too wide as too narrow.", "r²SCAN+U can choose the wrong magnetic order, or give one to a crystal that really has none.", "With a U, an order of the d orbitals can distort a crystal far more than it really does."], "caution": "Some of these results are doubtful; see the notes after them.", "structure": {"cell": {"a": 6.807, "b": 6.823, "c": 8.019, "alpha": 114.44, "beta": 114.88, "gamma": 90.29}, "sites": [["Fe", "2i", 0.0416, 0.431, 0.6764], ["Fe", "2i", 0.1194, 0.304, 0.0007], ["Fe", "2i", 0.1605, 0.1682, 0.3208], ["Fe", "2i", 0.2441, 0.0412, 0.6729], ["Fe", "2i", 0.3023, 0.8813, 0.9974], ["Fe", "2i", 0.3706, 0.7602, 0.3264], ["Fe", "2i", 0.4302, 0.6312, 0.6736], ["O", "1a", 0, 0, 0], ["O", "2i", 0.0914, 0.8851, 0.3464], ["O", "2i", 0.112, 0.7311, 0.6503], ["O", "2i", 0.1723, 0.6104, 0.9893], ["O", "2i", 0.263, 0.4572, 0.333], ["O", "2i", 0.3322, 0.3256, 0.6382], ["O", "2i", 0.3756, 0.1692, 0.9831], ["O", "2i", 0.4564, 0.0817, 0.3306]], "relaxed_in": "r²SCAN+U (U = 2.5 eV on Fe)", "starting_structure": "a calculated one from the Materials Project"}, "values": {"electron_mass_mₑ": "over 50", "electron_masses_by_direction_mₑ": {"along b": "over 50", "at 25° from [101]": "over 50", "at 16° from [10−1]": "over 50"}, "electron_density_of_states_mass_mₑ": 28, "effective_density_of_conduction_states_at_300_K_per_cm3": 3.6e+21, "distance_to_the_next_conduction_band_of_its_spin_eV": 0.0, "hole_mass_mₑ": "over 50", "hole_masses_by_direction_mₑ": {"at 25° from [111]": 48, "at 5° from b": "over 50", "at 12° from [1−1−1]": "over 50"}, "hole_density_of_states_mass_mₑ": 31, "effective_density_of_valence_states_at_300_K_per_cm3": 4.4e+21, "distance_to_the_next_valence_band_of_its_spin_eV": 0.0}, "ground_state": {"method": "r²SCAN+U", "program": "dft", "energy_above_hull_meV_per_atom": 29, "magnetic_order": "antiferromagnetic"}, "notes_on_the_results": {"notes": ["Electrons: 70 mₑ along b, 450 at 25° from [101] and 1500 at 16° from [10−1], with a harmonic mean of 170. Their density-of-states mass, with all bands and valleys, is 27.5 mₑ. At the edge's own wavevector, the next band of its spin lies 0.02 eV higher. Among the states within 0.1 eV of the edge, that vertical distance falls to zero.", "Holes: 47.5 mₑ at 25° from [111], 130 at 5° from b and 430 at 12° from [1−1−1], with a harmonic mean of 97. Their density-of-states mass, with all bands and valleys, is 31.5 mₑ. At the edge's own wavevector, the next band of its spin lies 0.01 eV lower. Among the states within 0.1 eV of the edge, that vertical distance falls to zero.", "A check of the slopes at some points suggests that the interpolation makes the holes about 12% too heavy.", "The remaining notes are on the crystal's structure and ground state.", "The crystal's relaxation began in space group I4/m with 29 atoms in the primitive cell, and didn't keep that symmetry.", "The lowest calculated mixture of competing phases rests on the fitted energy of Fe, with which that metal's compounds are usually off by 0.1 eV for each of its atoms, and seldom by over 0.3. Alloys and other metal-rich compounds of Fe are left out in r²SCAN+U, and one of them might lower the mixture."], "on_the_method": {"known_error": "We have no test on magnets or on bands as narrow as its electrons' and holes', whose masses depend strongly on the functional and the U, and whose real carriers often hop as small polarons."}}, "run_times": {"this_property": ["r²SCAN+U single point with band energies, 6 runs (58 atoms, 80 k-points, spin-polarised): from 2.1 min (bands at 40 k-points) to 6.4 min (bands at 160 k-points) on 16 vCPUs (AMD EPYC), summing to 26 min.", "BoltzTraP2, band interpolation and Boltzmann transport (58 atoms, 36 bands, 46 irreducible k-points): 8 s on 4 vCPUs (AMD EPYC).", "Together these used 6.9 vCPU-hours."]}}